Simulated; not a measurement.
{"formula": "Mg2GeSe4", "space_group": "Pnma", "property": "relaxed structure and ground state", "method": {"name": "r²SCAN-L", "program": "VASP 6.6.1", "in_general": "The crystal is relaxed with density functional theory in VASP, a plane-wave PAW code, using r²SCAN-L, a meta-GGA functional that takes the density's Laplacian in place of the orbitals' kinetic energy, with spin. DFT starts from a learned potential's guess (PET-MAD or PET-OMat) where that lies near the starting structure, and from the starting structure too where the guess goes far. A few collinear magnetic orders are tried wherever a moment survives, and the relaxation keeps the starting symmetry unless such an order lowers it. All this is at 0 K, for perfectly ordered crystals, without zero-point energy, spin–orbit coupling, a Hubbard U or long-range dispersion forces. VASP gives the energies, forces and stresses, and our own optimiser moves the atoms and the cell, with the stress corrected for the finite cutoff. With moments it converges badly in VASP at these settings. In our tests on 16 small magnets a tenth of its runs failed, and only four crystals had a result after four or more hours on 16 CPUs. Four elements that it doesn't take here converged in it to energies that seem too low by over 0.1 eV per atom, and a compound could do the same.", "caveats": ["In our tests this functional took one or more elements, which it isn't run on, to energies that seem too low by over 0.1 eV per atom. A compound could do the same."]}, "structure": {"cell": {"a": 13.464, "b": 7.822, "c": 6.331}, "sites": [["Mg", "4a", 0, 0, 0], ["Mg", "4c", 0.2309, 0.25, 0.4977], ["Ge", "4c", 0.4117, 0.25, 0.9123], ["Se", "4c", 0.0716, 0.25, 0.7491], ["Se", "4c", 0.4071, 0.25, 0.2819], ["Se", "8d", 0.1682, 0.5143, 0.2449]], "relaxed_in": "r²SCAN-L", "starting_structure": "a calculated one from the Materials Project", "before_relaxation": {"space_group": "Pnma", "cell": {"a": 13.5, "b": 7.854, "c": 6.338}, "sites": [["Mg", "4a", 0, 0, 0], ["Mg", "4c", 0.2308, 0.25, 0.4973], ["Ge", "4c", 0.4114, 0.25, 0.9104], ["Se", "4c", 0.0708, 0.25, 0.7481], ["Se", "4c", 0.4071, 0.25, 0.2784], ["Se", "8d", 0.1681, 0.5156, 0.245]]}}, "values": {"volume_Å3_per_atom": 23.81, "density_g_per_cm3": 4.35, "formation_energy_eV_per_atom": -0.932, "band_gap_eV": 1.65, "least_direct_gap_eV": 1.8, "magnetic_order": "none"}, "notes_on_the_results": {"notes": ["Relaxed Mg₂GeSe₄: space group Pnma, 28 atoms in the primitive cell, 23.81 Å³ per atom, 4.35 g/cm³", "Neighbours: Mg1 has 6 Se (4 at 2.70 and 2 at 2.75 Å) [MgSe₆ octahedron, angles 83 to 97°]. Mg2 has 6 Se at 2.67 to 2.77 Å [MgSe₆ octahedron, angles 82 to 98°]. Ge has 4 Se (1 at 2.34 and 3 at 2.38 Å) [GeSe₄ tetrahedron, angles 101 to 117°]. Se1 has 1 Ge at 2.38 Å and 3 Mg (1 at 2.67 and 2 at 2.70 Å). Se2 has 1 Ge at 2.34 Å and 3 Mg (2 at 2.70 and 1 at 2.74 Å). Se3 has 1 Ge at 2.38 Å and 3 Mg (2 at 2.75 and 1 at 2.77 Å). The shortest Mg–Ge distance is 3.47 Å and Mg–Mg 3.91 Å.", "Formation energy: −0.932 eV per atom, from hcp Mg (space group P6_3/mmc), Ge (space group Fd-3m) and trigonal Se (space group P3_121).", "Magnetism: no moments survive from a start with parallel spins.", "Band gap (r²SCAN-L): 1.65 eV, indirect, from Γ to a point near k = (0, 0, 0.33). The least direct gap is 1.80 eV, at a point near k = (0, 0, 0.31). Here k is in the reciprocal axes of the conventional cell."]}, "run_times": {"this_calculation": ["The learned potential PET-MAD, first guess at the structure, which DFT may not use (28 atoms): 11 s on 4 vCPUs (Intel Xeon).", "VASP, r²SCAN-L single point, 2 runs (28 atoms): 11 min (8 k-points, spin-polarised, light settings) and 12 min (36 k-points) on 16 vCPUs (AMD EPYC).", "The learned potential PET-OMat, finite-difference Hessian to precondition DFT's relaxation (28 atoms): 13 s on 4 vCPUs (Intel Xeon).", "VASP, r²SCAN-L relaxation (28 atoms, 8 k-points, 3 steps): 14 min on 16 vCPUs (AMD EPYC).", "VASP, r²SCAN-L single point with band energies (28 atoms, 18 k-points, bands at 60 k-points): 32 min on 16 vCPUs (AMD EPYC).", "Together these used 19 vCPU-hours."]}}